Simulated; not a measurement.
{"formula": "BaSr2O", "space_group": "Fd-3m", "property": "surface energy and work function", "of": {"face": "(1 1 1)", "terminations": ["O, with 3 Sr at 0.77 Å beneath it as cut", "Ba, with Sr at 0.83 Å beneath it as cut"]}, "method": {"name": "r²SCAN+rVV10 on a slab", "program": "dft", "known_error": "In our r²SCAN tests on four faces of Fe and Ni, work functions were 0.25 to 1.0 eV too low, and Fe's mean surface energy matched measurement; other magnets' are untested."}, "notes": ["The slab was started in the crystal's magnetic order, and no other was tried at the face.", "The surface stress is rough: in our test on one face of a metal, it went from 0.8 to 1.9 N/m with the mesh and the thickness.", "The moments are sizes, for each element's outermost atoms, however deep those lie. Each is within a sphere whose radius is about 0.4 of its atom's shortest bond, so a change in that bond at the face changes the value by that alone.", "The cut breaks 16.7 Ba–Sr (4.55 to 4.63 Å), 1.9 Ba–Ba (4.70 Å) and 1.9 Sr–O (2.41 Å) bonds per nm², for the two new faces together.", "The slab's two sides differ, so its energy and stress are their means, and any pair of numbers is in the order of the terminations.", "The slab is bare and stoichiometric. A learned potential (PET-OMat) chose its cut and starting positions, from which r²SCAN+rVV10 relaxed it, with its middle held. A reconstruction may have been missed, and no other thickness was tried.", "The remaining notes are on the crystal's structure and ground state.", "r²SCAN+rVV10 can give a metal moments that are too large, or that the real one lacks, and can choose the wrong order."], "caution": "Some of these results are doubtful; see the notes after them.", "values": {"mean_surface_energy_J_per_m2": 0.39, "work_function_eV": [2.97, 2.42], "mean_tensile_surface_stress_averaged_over_directions_N_per_m": 0.1, "outer_atoms_move_out_from_slab_middle_A": [{"O": -2.13}, {"Ba": -0.12}], "moment_within_spheres_of_topmost_atoms_μB": [{"Ba": 0.26}, {"Ba": 0.21}], "their_moment_within_spheres_in_the_crystal_μB": [{"Ba": 0.36}, {"Ba": 0.36}]}, "structure": {"origin_choice": 2, "cell": {"a": 11.108}, "sites": [["Ba", "8a", 0.125, 0.125, 0.125], ["Sr", "16d", 0.5, 0.5, 0.5], ["O", "8b", 0.375, 0.375, 0.375]], "relaxed_in": "r²SCAN+rVV10", "starting_structure": "a calculated one from the Alexandria database", "slab": {"atoms": 32, "thickness_A": 12.7, "surface_cell": {"a": 7.98, "b": 13.51, "gamma": 90.0}}}, "ground_state": {"method": "r²SCAN+rVV10", "program": "dft", "energy_above_hull_meV_per_atom": 159, "magnetic_order": "antiferromagnetic"}, "notes_on_the_results": {"notes": ["Relaxing forms new Ba–O bonds of 2.65 Å.", "It moves O atoms by up to 2.1 Å, so the values are of a face that has rearranged, and may no longer end as it was cut.", "The atoms of so soft a crystal can stay where the learned potential left them, with forces under the limit, so the outer atoms' moves are unsure.", "Another cut of this face gives 0.43 J/m².", "The remaining notes are on the crystal's structure and ground state.", "In its magnetic order, a distortion strains the crystal by up to 1.6% and shifts atoms by up to 0.06 Å, which is averaged out in the structure that is given."]}, "run_times": {"this_property": ["The learned potential PET-OMat, first guess at the structure, which DFT may not use (16 atoms): 8 s on 4 vCPUs (Intel Xeon).", "The learned potential PET-OMat, screening and relaxations of candidate slabs, 3 runs (at most 96 atoms): from 57 s (1 face) to 3.8 min (8 faces) on 16 vCPUs, summing to 6.3 min.", "r²SCAN+rVV10 relaxation in a fixed cell, 7 runs (spin-polarised, cell with vacuum): from 5.1 min (32 atoms, 15 k-points, 5 steps) to 12 min (32 atoms, 15 k-points, 8 steps) on 16 vCPUs, summing to 53 min.", "r²SCAN+rVV10 single point, 8 runs: from 28 s (16 atoms, 294 k-points) to 11 min (32 atoms, 28 k-points, spin-polarised, cell with vacuum) on 16 vCPUs (AMD EPYC), summing to 35 min.", "Together these used 25 vCPU-hours.", "These runs were for 4 cuts of its faces together."]}}